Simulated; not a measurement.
{"formula": "SnO2", "space_group": "P4_2/mnm", "property": "the cohesive energy", "method": {"name": "diffusion Monte Carlo on cohesion, starting from the crystal as relaxed in r²SCAN", "program": "QMCPACK 4.4.0; Quantum ESPRESSO 7.5", "as_run": ["QMCPACK calculated the energy by diffusion Monte Carlo, with the nodes of LDA's orbitals, for the structure that r²SCAN relaxed, and moved no atom."], "by_quantity": ["cohesive energy: diffusion Monte Carlo"], "in_general": "Fixed-node diffusion Monte Carlo on LDA's orbitals with ccECP pseudopotentials, extrapolated from two supercells and two time steps, without vibrations or spin–orbit coupling. In our tests this set-up missed twelve simple crystals' measurements without zero-point energy (Goldzak et al., 2022) by 0.05 eV per atom on average and 0.12 at most. r²SCAN's average was 0.06. This set-up missed some compounds of Ti or later groups' metals by up to 0.8. Quantum ESPRESSO gives the crystal's orbitals and size corrections, and QMCPACK its energy. The free atoms are QMCPACK's on PySCF's orbitals, or PySCF's alone for H, Li, Be, Na and Mg. Our own scripts extrapolate the energies.", "caveats": ["In our tests, compounds of Ga, Ge, In, Sn, Pb and Bi, whose pseudopotentials have the outer d shell in the core, were bound from 0.5 eV too strongly to 1.2 too weakly for each such atom, so the cohesive energy of SnO₂ may be off by up to 0.40 eV per atom, beyond its error.", "Spin–orbit coupling, which is left out, lowers the free atoms by about 0.10 eV per atom, by measured or calculated levels, so the cohesive energy of SnO₂ is too high by up to about that much, here and in a functional alike.", "The error is that of the walks' statistics and of the extrapolation from two supercells to an endless crystal, with an allowance for the fixed nodes and the pseudopotentials. That allowance, 0.06 eV per atom, mostly cancels between two forms of one formula. But a run scatters by about 0.02, or about its statistical error where that is larger, and such scatter doesn't cancel."]}, "notes": ["QMCPACK calculated the energy by diffusion Monte Carlo, with the nodes of LDA's orbitals, for the structure that r²SCAN relaxed, and moved no atom.", "The error is that of the walks' statistics and of the extrapolation from two supercells to an endless crystal, with an allowance for the fixed nodes and the pseudopotentials. That allowance, 0.06 eV per atom, mostly cancels between two forms of one formula. But a run scatters by about 0.02, or about its statistical error where that is larger, and such scatter doesn't cancel. The statistical error is a chosen aim, which longer walks would lower."], "caution": "Some of these results are doubtful; see the notes after them.", "structure": {"cell": {"a": 4.76, "c": 3.201}, "sites": [["Sn", "2a", 0, 0, 0], ["O", "4f", 0.3059, 0.3059, 0]], "relaxed_in": "r²SCAN", "starting_structure": "a measured one from the Crystallography Open Database"}, "values": {"cohesive_energy_by_diffusion_Monte_Carlo_in_eV_per_atom": 5.01, "correction_by_diffusion_Monte_Carlo_to_the_cohesive_energy_in_eV_per_atom": null}, "notes_on_the_results": {"notes": ["Cohesive energy by diffusion Monte Carlo: 5.01 ± 0.07 eV per atom, from free atoms with the same pseudopotentials, without zero-point motion.", "r²SCAN itself gives 4.85 eV per atom. The difference, 0.16, doesn't count as a correction, since this set-up may have a larger error for such a compound.", "The walks were in supercells of 12 and 48 atoms at a time step of 0.025 Ha⁻¹, and in the smaller at 0.05 too. Their cohesive energies were first corrected in LDA, by +0.075 and −0.002 eV per atom for their k-points, and by −0.581 and −0.145 for their size, after Kwee, Zhang and Krakauer (2008). The extrapolation to an endless crystal then changes the larger's by +0.016, and that to no time step by −0.039. The walks' statistics alone give an error of 0.026. In our tests, compounds of Ga, Ge, In, Sn, Pb and Bi, whose pseudopotentials have the outer d shell in the core, were bound from 0.5 eV too strongly to 1.2 too weakly for each such atom, so the cohesive energy of SnO₂ may be off by up to 0.40 eV per atom, beyond its error. Spin–orbit coupling, which is left out, lowers the free atoms by about 0.10 eV per atom, by measured or calculated levels, so the cohesive energy of SnO₂ is too high by up to about that much, here and in a functional alike."], "on_the_method": {"uncertainty_of_the_calculation": {"cohesive energy": "0.07 eV per atom"}}}, "run_times": {"this_calculation": ["Quantum ESPRESSO, LDA ground states without and with the KZK finite-size correction (6 atoms, 96 k-points, 420 Ry cutoff): 89 s on 16 vCPUs (AMD EPYC)."]}}